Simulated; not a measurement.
{"formula": "PbBiO(AsO4)", "space_group": "C2/m", "property": "relaxed structure and formation energy", "method": {"name": "r²SCAN", "program": "dft", "known_error": "On oxides and halides in our tests, it missed measured formation enthalpies by 0.07 eV per atom and volumes by 1% on average. Its competing phases and elements may have used any of our builds. Put on one zero, their energies agreed within 0.13 meV per atom in nine of ten, but about one magnetic run in fifty ended in another state."}, "notes": ["The values with spin–orbit coupling rest on a further run, with no atom moved. All the others leave it out. In our tests on four compounds of Pb, formation energies lay 0.12 eV per atom below measured enthalpies on average without the coupling, and 0.03 below with it.", "The hull is built from a list of measured and predicted phases of these elements, in the same method. Most of those were relaxed by a learned potential and then loosely by DFT, which in a few left the potential's cell as it was.", "Without spin–orbit coupling, which lowers free atoms of Tl, Pb, Bi and Po, the cohesive energy is too high.", "A label such as O1 counts that element's sites, in the structure's order.", "A real form can lie above another if it is made at high pressure or temperature. DFT can also misrank two forms, as r²SCAN puts rutile above anatase, and hcp Co above bcc.", "With spin–orbit coupling a gap in r²SCAN is usually too narrow, so it needn't be nearer the real one than the gap without."], "caution": "Some of these results are doubtful; see the notes after them.", "values": {"formation_energy_eV_per_atom": -1.418, "energy_above_hull_meV_per_atom": 14, "cohesive_energy_eV_per_atom": 4.19, "band_gap_eV": 2.99, "gap_is_direct": false, "least_direct_gap_eV": 3.02, "density_g_per_cm3": 7.87, "volume_Å3_per_atom": 15.06, "magnetic_order": "none", "formation_energy_with_spin_orbit_eV_per_atom": -1.315, "band_gap_with_spin_orbit_eV": 2.77, "least_direct_gap_with_spin_orbit_eV": 2.8, "dimensions_of_bonding": 3, "is_polar": false, "nearest_neighbours_Å": {"As–O": 1.68, "Bi–O": 2.17, "Pb–O": 2.47}, "neighbours": {"Pb": "9 O at 2.47 to 3.00 Å", "Bi": "7 O (5 at 2.17 to 2.43 and 2 at 2.98 Å)", "As": "4 O (1 at 1.68 and 3 at 1.70 Å) [AsO₄ tetrahedron, angles 106 to 113°]", "O1": "2 Bi at 2.17 Å (106° apart) and 2 Pb at 2.47 Å", "O2": "1 As at 1.68 Å, 1 Pb at 2.51 Å (As–O–Pb 125°) and 2 Bi at 2.98 Å", "O3 and O4": "1 As at 1.70 Å, 1 Bi at 2.40 to 2.43 Å (As–O–Bi 137 to 177°) and 2 Pb at 2.76 to 3.00 Å"}, "shortest_distances_of_other_pairs_Å": {"Pb–As": 3.36, "Bi–Bi": 3.47, "Pb–Bi": 3.71, "Pb–Pb": 3.98}, "lowest_mixture_of_other_formulas": [{"formula": "PbBi6O4(AsO4)4", "space_group": "P-1", "share_of_atoms": 0.646, "formation_energy_eV_per_atom": -1.431, "structure_is_from": "the Materials Project"}, {"formula": "Pb8O5(AsO4)2", "space_group": "C2/m", "share_of_atoms": 0.192, "formation_energy_eV_per_atom": -1.382, "structure_is_from": "the Materials Project"}, {"formula": "Pb3(AsO4)2", "space_group": "P2_1/c", "share_of_atoms": 0.163, "formation_energy_eV_per_atom": -1.453, "structure_is_from": "the Materials Project"}], "energy_above_that_mixture_meV_per_atom": 7}, "structure": {"cell": {"a": 13.301, "b": 5.531, "c": 7.086, "beta": 112.44}, "sites": [["Pb", "4i", 0.1618, 0, 0.1241], ["Bi", "4i", 0.486, 0, 0.746], ["As", "4i", 0.1623, 0, 0.6509], ["O", "4g", 0, 0.2651, 0], ["O", "4i", 0.0863, 0, 0.3991], ["O", "4i", 0.2972, 0, 0.697], ["O", "8j", 0.1401, 0.247, 0.7729]], "relaxed_in": "r²SCAN", "before_relaxation": {"source": "a calculated one from the Materials Project", "space_group": "C2/m", "cell": {"a": 13.401, "b": 5.625, "c": 7.243, "beta": 111.79}, "sites": [["Pb", "4i", 0.1621, 0, 0.1201], ["Bi", "4i", 0.4865, 0, 0.7501], ["As", "4i", 0.1648, 0, 0.6517], ["O", "4g", 0, 0.2639, 0], ["O", "4i", 0.091, 0, 0.4014], ["O", "4i", 0.3017, 0, 0.7049], ["O", "8j", 0.1418, 0.2478, 0.7731]]}}, "notes_on_the_results": {"notes": ["A learned potential took the relaxation's first steps, and DFT finished it. Its relaxation looked for no distortion of lower symmetry, except any that an order of spins or orbitals brings. A separate calculation of its harmonic phonons, in the same method, gave an imaginary mode. That may mean that the crystal would distort at 0 K. These values are for the structure as given.", "Through its 9 O, Pb shares faces with 2 Bi, edges with 3 Pb, 3 Bi and 3 As, and corners with 2 Pb and 1 As. Through its 7 O, Bi shares faces with 2 Pb, edges with 3 Pb and 1 Bi, and corners with 2 Bi and 5 As. Through its 4 O, As shares edges with 3 Pb, and corners with 1 Pb and 5 Bi.", "The formation energy is relative to fcc Pb, rhombohedral Bi, black As (not its usual form) and O₂ molecules.", "The crystal lies 14 meV per atom above another structure of this formula, one from OQMD in space group P-1. That structure has a formation energy of −1.432 eV per atom and 16.1 Å³ per atom, and is listed with 16 atoms in its primitive cell. On its own mesh of k-points, that structure's gap is 3.6 eV in r²SCAN.", "The relaxed crystal is itself among the listed phases, one from the Materials Project, and the Materials Project or the COD lists a sample in its space group.", "No moments survive from a start with parallel spins.", "The band gap is indirect, from a point near k = (1, 0.27, −0.5) to the zone-boundary point k = (1, 0, −0.5). The least direct gap lies at the zone-boundary point k = (1, 0, −0.5). Here k is in the reciprocal axes of the conventional cell.", "Without spin–orbit coupling, a wide gap in r²SCAN of an oxide of Bi is typically within about 10% of the measured edge of absorption."]}, "run_times": {"relaxation_and_ground_state": ["r²SCAN single point, 2 runs (16 atoms): 9 s (30 k-points) and 19 s (48 k-points, spin-polarised) on 4 vCPUs (AMD EPYC).", "r²SCAN single point (16 atoms, 200 k-points): 12 s on 16 vCPUs (AMD EPYC).", "r²SCAN relaxation (16 atoms, 48 k-points, 7 steps): 13 s on 16 vCPUs (AMD EPYC).", "r²SCAN single point with band energies (16 atoms, 48 k-points, bands at 94 k-points): 10 s on 16 vCPUs (AMD EPYC).", "r²SCAN single point with band energies (16 atoms, 48 k-points, bands at 34 k-points): 18 s on 4 vCPUs (AMD EPYC).", "r²SCAN+SOC single point with band energies, 2 runs (16 atoms, 30 k-points): 13 s (bands at 12 k-points) and 20 s (with a search for the band edges over many further k-points) on 16 vCPUs (AMD EPYC).", "Together these used 21 vCPU-minutes."]}}